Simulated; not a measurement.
{"formula": "MnRuO4", "space_group": "I4_1md", "property": "magnetocrystalline anisotropy and orbital moments", "method": {"name": "r²SCAN with spin–orbit coupling, by second variation with a local stand-in for r²SCAN's exchange–correlation kernel in the spins' response", "program": "dft", "known_error": "On 20 ferromagnetic metals in our tests, given their measured structures and orders, it had the measured easy direction for 15 and the anisotropy constant within a factor of two for 10, but another order can reverse its sign."}, "notes": ["These values belong to the calculated collinear order, which may well not be the real one, and another order would have others.", "The finest k-mesh has 2,744 points, with 76 empty bands and a smearing of 0.1 eV.", "An element's sites are numbered as they come in the structure.", "The remaining notes are on the crystal's structure and ground state.", "r²SCAN+U can choose the wrong magnetic order, or give one to a crystal that really has none."], "caution": "The crystal's structure or ground state is in some doubt; see the notes after the results.", "structure": {"cell": {"a": 6.367, "c": 5.952}, "sites": [["Mn", "4a", 0, 0, 0], ["Ru", "4a", 0, 0, 0.499], ["O", "8b", 0, 0.1946, 0.2414], ["O", "8b", 0, 0.196, 0.7529]], "relaxed_in": "r²SCAN+U (U = 1.7 eV on Mn)", "starting_structure": "a calculated one from the Alexandria database"}, "values": {"anisotropy_constant_MJ_per_m3": null}, "ground_state": {"method": "r²SCAN+U", "program": "dft", "energy_above_hull_meV_per_atom": 8, "magnetic_order": "ferrimagnetic", "kind_of_order_is_decided_in_this_method": false}, "notes_on_the_results": {"notes": ["None of the figures below is given as a value, since it is an oxide or a halide that comes out as a metal, which is often false and then spoils the anisotropy.", "Spin–orbit coupling is added to the collinear state by second variation. In r²SCAN the spin moments within atomic spheres are Mn 2.66 and 2.61; Ru 0.90 and −0.99; O1 ±0.07 μB. This calculation leaves out the U, so its moments and gap differ from the ground state's. The net spin moment gives μ₀M = 0.58 T. The magnetic atoms are taken to be those of Mn and Ru.", "The easiest direction comes out as c. Spins along b cost 0.44 meV per magnetic atom more, and along a, the hardest, 0.74. The barrier between the first two is K = 2.33 MJ/m³, to within about 0.03 from the k-points and their smearing. The order has less symmetry than the crystal, and these directions are for one of its domains.", "Orbital moments within atomic spheres, in second variation, with the spins along c and then along b, and positive where parallel to the atom's spin: Mn −0.014 and −0.017; Ru 0.021 and 0.013; O1 0.002 and 0.003 μB.", "In the calculated order, spins are opposed in half of the Mn–Ru pairs at 2.98 Å and in none of the Mn–Mn pairs at 3.51 Å. The real crystal's pattern can be another.", "The remaining notes are on the crystal's structure and ground state.", "The magnetic order is undecided, since a last start reached a state below the one that is given, and no other orders were tried there.", "Relaxed from the opposed order's symmetrised structure and larger moments, the crystal reaches a state with opposed spins that lies 3.8 meV per Mn or Ru atom below the state that is given. That shifts atoms by up to 0.04 Å, and the gain includes any tilts or other moves that come with it.", "In its magnetic order, a distortion shifts atoms by up to 0.01 Å, which is averaged out in the structure that is given.", "The crystal comes out as a metal with its U, which suits insulators: a U favours moments, and an order of charges or orbitals that would open a gap can be missed.", "The ground state leaves out spin–orbit coupling, which is strong on Ru, and can change or remove the moments, and with them the order and any gap."]}, "run_times": {"this_property": ["r²SCAN single point with force-theorem magnetic anisotropy, 2 runs (12 atoms, 7×7×7 k-mesh, spin-polarised): 57 s and 2.7 min (14×14×14 k-mesh for the non-self-consistent bands) on 16 vCPUs (AMD EPYC).", "pymatgen, Ewald sums of magnetic dipoles: 1 s on 4 vCPUs (Intel Xeon).", "Together these used 59 vCPU-minutes."]}}